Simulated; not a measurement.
{"formula": "Na3MoF6", "space_group": "P2_1/c", "property": "effective masses", "method": {"name": "r²SCAN+U without spin–orbit coupling or phonons, as the bare bands' conductivity masses, averaged over each edge's carriers at 300 K", "program": "The DFT code and BoltzTraP2 26.3.1"}, "notes": ["A carrier's mass is the harmonic mean over directions.", "The distance to the next band is the least at one k-point, among the states within 0.1 eV of the edge.", "A density-of-states mass is that of one band with both spins which would hold as many carriers.", "The moments are held in their order, which a real crystal may have lost at 300 K. Another order, even of nearly the same energy, can halve or double a heavy mass.", "Values are capped at 50 mₑ. A heavier mass is only rough, and the interpolation's noise can make it far too light.", "These masses can depend strongly on the U, and with the same U two codes differed by a quarter in one of our tests. Real carriers in such a crystal may hop as small polarons, which are left out.", "Coordinates of k are in the reciprocal axes of the conventional cell.", "The remaining notes are on the crystal's structure and ground state.", "The gap in r²SCAN+U may be too narrow, but a U on Mo or W can also open a gap in a crystal that is really a metal.", "r²SCAN+U can choose the wrong magnetic order, or give one to a crystal that really has none."], "caution": "Some of these results are doubtful; see the notes after them.", "structure": {"cell": {"a": 5.575, "b": 5.822, "c": 9.706, "beta": 123.6}, "sites": [["Na", "2a", 0, 0, 0], ["Na", "4e", 0.2198, 0.061, 0.7396], ["Mo", "2d", 0.5, 0, 0.5], ["F", "4e", 0.1386, 0.1807, 0.4422], ["F", "4e", 0.2421, 0.7101, 0.4181], ["F", "4e", 0.3978, 0.0721, 0.2645]], "relaxed_in": "r²SCAN+U (U = 2.7 eV on Mo)", "starting_structure": "a calculated one from the Alexandria database"}, "values": {"electron_mass_mₑ": 0.58, "electron_masses_by_direction_mₑ": {"at 11° from c": 0.57, "across that direction": 0.58}, "electron_density_of_states_mass_mₑ": 0.36, "effective_density_of_conduction_states_at_300_K_per_cm3": 5.4e+18, "conduction_bottom_at": "Γ", "distance_to_the_next_conduction_band_of_its_spin_eV": 0.78, "distance_to_the_conduction_bottom_of_the_other_spin_eV": 0.28, "hole_mass_mₑ": "over 50", "hole_masses_by_direction_mₑ": {"at 18° from the normal to the ab plane": "over 50", "along b": "over 50", "at 18° from a": "over 50"}, "hole_density_of_states_mass_mₑ": 26, "effective_density_of_valence_states_at_300_K_per_cm3": 3.3e+21, "valence_top_at": "zone-boundary point k = (0.5, 0, 0)", "distance_to_the_next_valence_band_of_its_spin_eV": 0.0, "distance_to_the_valence_top_of_the_other_spin_eV": "over 3"}, "ground_state": {"method": "r²SCAN+U", "program": "dft", "energy_above_hull_meV_per_atom": 0, "magnetic_order": "ferromagnetic", "kind_of_order_is_decided_in_this_method": false}, "notes_on_the_results": {"notes": ["Holes, whose edge lies at the zone-boundary point k = (0.5, 0, 0): 54 mₑ at 18° from the normal to the ab plane, 69 along b and 97 at 18° from a, with a harmonic mean of 69. Their density-of-states mass, that of one band with both spins which would hold as many carriers as all their valleys do, is 25.8 mₑ. At the edge's own wavevector, the next band of its spin lies 0.03 eV lower. Among the states within 0.1 eV of the edge, that vertical distance falls to zero. The other spin's edge lies about 3.18 eV lower.", "The interpolation failed our checks on a uniform k-mesh of 200 points, so these masses are from one of 560, with any finer points near the band edges.", "The remaining notes are on the crystal's structure and ground state.", "Learned potentials relaxed some other structures of this formula and put them higher, and DFT didn't calculate them, so one may still be lower.", "The magnetic order is undecided, since the lowest states are too close to rank with confidence.", "The gap depends on the order: in r²SCAN+U and on the same k-points, another state, with opposed spins and no net moment, has a gap that is 0.15 eV wider."], "on_the_method": {"known_error": "We have no test on magnets or on bands as narrow as its holes', whose masses depend strongly on the functional and the U, and whose real carriers often hop as small polarons."}}, "run_times": {"this_property": ["r²SCAN+U single point with band energies, 10 runs (20 atoms, 160 k-points, spin-polarised): from 21 s (bands at 63 k-points) to 59 s (bands at 320 k-points) on 16 vCPUs, summing to 6.3 min.", "BoltzTraP2, band interpolation and Boltzmann transport, 2 runs (20 atoms, 8 bands): 6 s (305 irreducible k-points) and 21 s (1,007 irreducible k-points) on 4 vCPUs (AMD EPYC).", "Together these used 1.7 vCPU-hours."]}}